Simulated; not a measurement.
{"formula": "Ag3Sc(PO4)2", "space_group": "C2/m", "property": "Bader charges", "method": {"name": "r²SCAN, with Bader's analysis of the density", "program": "our DFT code", "known_error": "In our tests on over 100 crystals, our DFT code's and VASP's mean charges of an element differed by 0.01 e in the median, and by about 0.3 e at most, in perchlorates, where our DFT code's match a calculation with all the electrons."}, "notes": ["Sites are numbered by element in the order of the structure's list, and are given only where an element's atoms differ by 0.05 e or more.", "A Bader charge is not an oxidation state: in a salt it's usually smaller, and in an alloy it also counts how the atoms share the space.", "Our own script averages the atoms' charges, and gives any maximum of the density on a bond between two like atoms of a non-metal or metalloid to those atoms.", "The remaining notes are on the crystal's structure and ground state.", "r²SCAN puts Cu's and Ag's filled d levels too high, so such a compound's gap is typically 0.8 to 1.5 eV too narrow, and can close."], "values": {"mean_charges_e": {"Ag": 0.69, "Sc": 2.22, "P": 3.87, "O": -1.51}, "charges_of_unlike_sites_e": {"O1": -1.54, "O2": -1.45, "O3": -1.52}, "mean_basin_volumes_Å3": {"Ag": 18.3, "Sc": 8.3, "P": 2.7, "O": 13.5}}, "structure": {"cell": {"a": 8.801, "b": 5.48, "c": 7.385, "beta": 96.54}, "sites": [["Ag", "2a", 0, 0, 0], ["Ag", "4i", 0.3621, 0, 0.8425], ["Sc", "2c", 0, 0, 0.5], ["P", "4i", 0.3312, 0, 0.2879], ["O", "4i", 0.2209, 0, 0.4317], ["O", "4i", 0.2422, 0, 0.095], ["O", "8j", 0.0632, 0.2728, 0.6958]], "relaxed_in": "r²SCAN", "starting_structure": "a calculated one, made by putting other elements into a structure from the Materials Project or the Crystallography Open Database and relaxing it with the learned potential PET-OMat"}, "ground_state": {"method": "r²SCAN", "program": "our DFT code", "energy_above_hull_meV_per_atom": 17, "magnetic_order": "none"}, "run_times": {"this_property": ["Our DFT code, r²SCAN single point with Bader charges (14 atoms, 245 k-points): 9 s on 16 vCPUs (AMD EPYC)."]}}